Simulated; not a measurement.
{"formula": "Pb3Se2S", "space_group": "Immm", "property": "effective masses", "method": {"name": "r²SCAN+rVV10 without spin–orbit coupling or phonons, as the bare bands' conductivity masses, averaged over each edge's carriers at 300 K", "program": "The DFT code and BoltzTraP2 26.3.1", "known_error": "In our tests on two lead chalcogenides, of whose gaps spin–orbit coupling takes much, masses without it were about four times the measured ones or more."}, "notes": ["A carrier's mass is the harmonic mean over directions.", "The distance to the next band is the least at one k-point, among the states within 0.1 eV of the edge.", "Coordinates of k are in the reciprocal axes of the conventional cell.", "The remaining notes are on the crystal's structure and ground state.", "Without spin–orbit coupling, the gap in r²SCAN+rVV10 of a compound of Pb, Bi or Po can be far wider than the real one, as it is in PbTe and Bi₂Te₃.", "With spin–orbit coupling a gap in r²SCAN+rVV10 is usually too narrow, so it needn't be nearer the real one than the gap without."], "caution": "Some of these results are doubtful; see the notes after them.", "structure": {"cell": {"a": 4.293, "b": 6.08, "c": 12.887}, "sites": [["Pb", "2a", 0, 0, 0], ["Pb", "4i", 0, 0, 0.3395], ["Se", "4j", 0.5, 0, 0.1686], ["S", "2d", 0.5, 0, 0.5]], "relaxed_in": "r²SCAN+rVV10", "starting_structure": "a calculated one from the Alexandria database"}, "values": {"electron_mass_mₑ": 0.17, "electron_masses_by_direction_mₑ": {"along c": 0.17, "along a": 0.17, "along b": 0.18}, "electron_density_of_states_mass_mₑ": 0.41, "effective_density_of_conduction_states_at_300_K_per_cm3": 6.6e+18, "conduction_bottom_at": "zone-boundary point k = (0, 0.5, 0.5)", "distance_to_the_next_conduction_band_eV": 1.16, "hole_mass_mₑ": 0.15, "hole_masses_by_direction_mₑ": {"along b": 0.15, "along c": 0.15, "along a": 0.16}, "hole_density_of_states_mass_mₑ": 0.34, "effective_density_of_valence_states_at_300_K_per_cm3": 5e+18, "valence_top_at": "zone-boundary point k = (0.5, 0.5, 0)", "distance_to_the_next_valence_band_eV": 0.74}, "ground_state": {"method": "r²SCAN+rVV10", "program": "dft", "energy_above_hull_meV_per_atom": 6, "magnetic_order": "none"}, "notes_on_the_results": {"notes": ["Spin–orbit coupling, which is left out, takes much of HSE06's gap, so the real masses may be far from these, and even several times lighter.", "The conduction band comes within 0.02 eV of its bottom at the zone-boundary point k = (0.5, 0.5, 0) too.", "Spin–orbit coupling may invert these bands, which would make these masses false."]}, "run_times": {"this_property": ["r²SCAN+rVV10 single point with band energies (6 atoms, 135 k-points, bands at 65 k-points): 16 s on 4 vCPUs (Intel Xeon).", "r²SCAN+rVV10 single point with band energies, 5 runs (6 atoms, 135 k-points): from 6 s (bands at 182 k-points) to 13 s (bands at 320 k-points) on 16 vCPUs, summing to 46 s.", "BoltzTraP2, band interpolation and Boltzmann transport (6 atoms, 2 bands, 743 irreducible k-points): 27 s on 4 vCPUs (AMD EPYC).", "Together these used 15 vCPU-minutes."]}}